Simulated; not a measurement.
{"film": "WSi2", "face": "tetragonal WSi₂(112)", "precursor": "WOF4", "co_reactants": ["Si3H8"], "about": "A calculated cycle of thermal atomic layer deposition (ALD), in growth on one face of the film itself, so it says nothing of nucleation on another material. Its values are calculated, and use a measurement only where they say so. The precursor and the process may never have been tried, and volatility wasn't calculated. * marks an adsorbed species, (g) a gas and (s) a solid. Formulas show which atoms are joined, and no multiple bonds.", "caveat": "In rev-vdW-DF2's tests of this slab with Cl, CO and an adatom, a finer k-mesh than the energies' moved an energy of adsorption by up to 0.005 eV (0.3%), a wider cell (where the site was the same) by 0.04 eV (2.4%), and more held layers by 0.09 eV (5.5%), where the percentages are of those energies' mean size. Its outer atoms shift off their symmetric places, in patterns that lie within 0.02 eV a cell of one another. The film is taken to be this form of the crystal, though it may grow in another, or be amorphous.", "series": ["Thermal ALD on tetragonal WSi₂(112) with Si3H8, in which the metal's precursor changes", "Thermal ALD on tetragonal WSi₂(112) from WOF4, in which the co-reactant changes", "Thermal ALD from WOF4 and Si3H8, in which the film or its face changes"], "conditions": "WOF4 at 10 Pa for 2 s, then Si3H8 at 100 Pa for 10 s, each followed by 5 s in vacuum.", "method": {"slab": "The slab was cut from the crystal at rev-vdW-DF2's lattice (a = 3.226, c = 7.858 Å), and is 8.4 Å thick, with its lowest 57% of atoms held and Si outermost. In rev-vdW-DF2 it had the lowest surface energy of 19 endings of 9 low-index faces that aren't polar, each in its smallest cell, at chemical potentials midway between those of the film's equilibria with its two neighbouring solids.", "dft": "Plane-wave PAW DFT in our DFT code. Each adsorbed fragment and each step was calculated alone on a slab about 11 to 14 Å wide. Learned potentials proposed poses and paths, and rev-vdW-DF2 gave the structures and the adsorbates' harmonic vibrations. r²SCAN+rVV10, optB88-vdW and RPBE are single points on those. optB88-vdW is close kin to rev-vdW-DF2, so their agreement shows little. RPBE has no dispersion, and can leave a molecule unbound on those structures, which acts as a false barrier to its landing, so its kinetics means little for bulky precursors.", "network": "The steps were listed by rule: the loss of each ligand, the scissions of small fragments, chosen transfers of H and of ligands, and the ways to volatile products. A step outside that list may be faster. A metal complex or silane that any of our cycles doses is taken only in the pose in which it lands, even where a step makes it on the face. Some have a form that is lower by 0.2 to about 2 eV, so such a step can be far too slow.", "rates": "Harmonic transition-state theory, on the adsorbates' own modes less a saddle's lowest, with those under 50 cm⁻¹ raised to that, and ideal gases with their full entropy. There's no tunnelling, and equivalent paths count once. Diffusion and a molecule's landing in its adsorbed state are assumed to have no barrier. An atom joins or leaves a solid, with no barrier, as a bare adatom. On a flat face a lone one usually lies well above the solid, so the last ligand may leave more easily at a real step or island. A metal atom can also do so with one of the face's O, as at a kink, and in a further run with one halogen. Either can give etching, which may or may not be real. Where DFT's layers of a compound film's own elements, or of Al or Zn, gather into islands, atoms also pass straight between those and the solids, which can speed etching as well as growth, though a step's values are a lone adatom's. Other atoms first have to leave theirs.", "simulation": "Our own mean-field rate equations, with 15 sites a nm² and nothing fitted to measurements, ran from the clean face for up to 100 cycles. Residues can go on building up for thousands, so even a growth that isn't marked as still changing may later fall, or stop. By-products never return, one with a metal, Si or B but no C or H leaves no faster than its vapour pressure in that functional allows (where it isn't also a reactant, and the calculated solids and 100 Pa of O2 can make it up; RPBE's is often many powers of ten above the others', and can give false etching), and the face keeps its structure. In a cycle, residues stay on top and block the face, and a solid that their chemical potentials favour is only noted. The precursor was also run by itself, on the steps that all its cycles on this face share, and once more with its metal's carbides, nitrides, oxides and phosphides free to grow and one atomic layer of the film within reach. Any carbon of its own can also become graphite, with no barrier, in a third such run, and in no other. In those three its own O, and its N except on a nitride, are crowded as its other fragments are. No other solid has a surface of its own, so the model can miss the growth of an oxide that ends a real window. The cycles ended sooner only where they repeated exactly, or were very slow to integrate. Any others are marked as still changing if their deposit varied by over 5% plus 0.005 atoms a nm² in the last 30, unless they swing. A swing's mean can depend on the time steps. The metal and each calculated compound of the film's two elements can grow, with no barrier to nucleation or to mixing, though a bare metal atom reaches a compound only through its pure solid, and one atomic layer of the earlier film can react in each cycle, or in the whole of a reactant's run by itself. Many windows rest on that depth. Si or B that nothing takes up stays adsorbed, so its dose limits itself by assumption. Bare foreign adatoms that are under 1e-20 a site name no solid, unless the face also holds islands of them, or bare carbon chains.", "crowding": "A fragment's binding weakens as in DFT's layers of it, or of one with the same two or more atoms other than H, and steeply beyond the densest, which a small cell can make too sharp for a large ligand. Any other, and NH3, is raised by the layer's spreading pressure times its van der Waals footprint, and if it's volatile by at most its binding. Any attraction in DFT's layers is left out, unless single atoms gather into islands. A gas with a calculated vapour pressure counts as volatile above 1e-4 Pa, a sharp switch that can itself start or stop the growth. Only this cycle's own layers lend their curves, so another cycle on this face may crowd the same fragment differently. A molecule that may lie on top of the layer takes almost no room, so one that evaporates slowly can pile up past a layer. A metal complex's saddle is raised as its reactants are, and any other by the mean of its two sides. There are no hydrogen bonds between unlike species, so NH3 and H2O are hindered too much. In 5678 of our rev-vdW-DF2 calculations of a fragment or a saddle in a layer of another, made after this rule was chosen, the mean rise was 0.52 eV, and 0.80 eV by this rule, whose mean error was 0.50 eV (77% of the rises' mean size). 40% of those layers were of O, CO, Cl or F, and 75% on pure metals. A full layer can jam, since a step's products need their whole size in it, which can give a false lack of growth. Growth can be very sensitive to those sizes: making one residue 7% smaller cut one cycle's a hundredfold, and giving fragments that differ only in H their own sizes, in place of one, moved some onsets by over 200 K, in several functionals alike. The model also assumes that H crowds only H, that bare metal atoms crowd only each other, that a co-reactant's own O, N, halogen, Si, B, Al or Zn species crowd only each other (but for O beside a halide or oxide precursor), and that all the rest crowd each other. In DFT's layers those groups do crowd each other. The assumption stands in for a real layer's defects and for reactions on top of it, so the groups' amounts can add up to more than a real face holds. One further run has a single group."}, "checks_against_measurements": ["This model missed our pass mark against published processes (70% of each outcome right, and temperatures within 50 K, better than guessing their median and 75% in order). So did an earlier version, whose cases guided its changes. It ran at its own doses, on flat faces, and is fitted to no case, but wasn't built blind to any. Growth counted, self-limited or not, at any temperature that the paper tried, unless one foreign solid stayed favoured. The figures are rev-vdW-DF2's. Its new cases are too few for a pass. Of 6 processes that grew the metal, it grew it in 3, but all of those are just old cases with one more dose. In 6 that grew an oxide or a nitride, it grew no metal, but nothing else either. For 7 precursors, its temperatures of decomposition were a mean 219 K from the published ones (42% of the absolute temperature; +162 K with its sign), or 120 K (23%; +40 K) if their carbon can become graphite, against 85 K for guessing their median. Many of the published ones are only upper bounds, and one is disputed. On the old cases, which are no test of the changes, it grew the metal in 19 of the 24 that did (RPBE in 4, and rev-vdW-DF2 in 2 if every adsorbate crowds every other), and wrongly in 3 of the 11 that didn't. It was off by 78 K (16%; +58 K) in 18 lowest reported temperatures of growth, against 47 K for guessing, and by 267 K (50%; +255 K) in 8 of decomposition, or 126 K (24%; +37 K) with graphite, against 86 K. Temperatures outside 50 to 650 °C count as those ends, and without graphite 9 of the 15 precursors didn't decompose below 650 °C. Most of the processes that grew the metal burn the ligands of Ru, Rh or Ir, and none confirms the model's growth from a chloride, or of a silicide or an aluminide.", "Against the tabulated enthalpies of 26 whole reactions of 12 precursors (halides, carbonyls and RuO₄), for each molecule of precursor, the mean absolute error was 1.57 eV (47% of the mean size) in rev-vdW-DF2, 1.59 (47%) in r²SCAN+rVV10, 1.94 (57%) in optB88-vdW and 1.76 (52%) in RPBE. Every one was too far uphill in every method, so the methods' spread doesn't show this error. VASP repeated three of them in all but RPBE, and was a further 0.05 to 0.36 eV uphill (2% to 13% of the error). In rev-vdW-DF2, 93 differences between them of over 0.3 eV (5.1 on average) were 15% off, and 95% had the right sign. So rev-vdW-DF2 missed our pass mark (0.5 eV and 15%). For 3 that burn two precursors' ligands, the mean absolute error was 5.53 eV (8.9% of the mean size) in rev-vdW-DF2, 4.46 (7.1%) in r²SCAN+rVV10, 5.67 (9.1%) in optB88-vdW and 4.88 (7.8%) in RPBE. So rev-vdW-DF2 missed our pass mark (the same).", "Against 15 barriers of small molecules on Ru, Rh, Ir and NiAl, derived from measurements (three are those of functionals that match molecular beams, one of them RPBE), the mean absolute error was 0.41 eV (46% of the mean size) in rev-vdW-DF2, 0.50 (55%) in r²SCAN+rVV10, 0.35 (39%) in optB88-vdW and 0.16 (18%) in RPBE. On average rev-vdW-DF2 put the 7 from the gas 0.56 eV (77%) too low, the 5 splittings on the surface 0.29 eV (31%) too low and the 3 recombinations 0.28 eV (22%) too high. In rev-vdW-DF2, 29 differences between them of over 0.2 eV (0.87 on average) were 58% off, and 86% had the right sign. So rev-vdW-DF2 missed our pass mark (0.2 eV and 25%, with differences under 50% off and 85% right in sign). RPBE met it. Trends between faces are barely tested. No measured case had a halogen, a precursor or a large ligand, or was on Mo or a silicide.", "Against 9 binding energies of H, O and small molecules on Ru, Rh and Ir, derived from measurements, the mean absolute error was 0.33 eV (29% of the mean size) in rev-vdW-DF2, 0.49 (43%) in r²SCAN+rVV10, 0.33 (29%) in optB88-vdW and 0.29 (25%) in RPBE. In rev-vdW-DF2, all of them were too strong. RPBE's error is mostly that of NH₃ and two alkanes, which it binds too weakly or not at all. In rev-vdW-DF2, 7 differences between them of over 0.2 eV (0.61 on average) were 25% off, and 100% had the right sign. So rev-vdW-DF2 missed our pass mark (0.2 eV and 25%, with differences under 50% off and 85% right in sign). Trends between faces are barely tested. No measured case had a halogen, a precursor or a large ligand, or was on Mo or a compound."], "this_network": {"fragments": 52, "steps": {"with a saddle": 66, "with no saddle on their lowest proposed path": 8, "with an estimated top": 3, "dropped, since a fragment of theirs falls apart by itself": 2}, "layers": 9}, "how_steps_are_given": "Each functional's list is the reaction energy and the barrier (electronic, in eV), and log10 of the rate constant per second at 200, 300 and 400 °C. All are for the bare face, and count from reactants that lie apart, so crowding changes them. A rate is the constant times each reactant's coverage, and a landing's is for one site at its dose's pressure. The bonds and the prefactor are rev-vdW-DF2's, and the prefactor goes with the electronic barrier at 300 °C. The lists of fastest steps rank only scissions, chosen transfers and desorption, and not additions or most other reverse steps, which may be faster.", "cycle": {"simulation": "rev-vdW-DF2's at 575 °C", "outcome": "self-limited growth, with solid SiO2 favoured", "its last cycle's balance for each W atom, to two figures, without traces but with side reactions, which an endless supply of gas can make huge": "2.2 WOF4(g) + 1.9 Si3H8(g) → WSi2(s) + 1.2 WOF3(g) + 2.6 SiF2(g) + SiO(g) + 7.5 H2(g)", "route": "One closed route along that cycle's net flows, for one unit of WSi2. Others run beside it, so its net reaction needn't be the balance.", "net": {"reaction": "WOF4(g) + 5/3 Si3H8(g) → WSi2(s) + 2 SiF2(g) + SiO(g) + 20/3 H2(g)", "electronic energy, and free energy at 200, 300 and 400 °C with each gas at 1 bar, in eV": {"rev-vdW-DF2": [-0.42, -4.63, -5.42, -6.21], "r²SCAN+rVV10": [0.46, -3.74, -4.53, -5.32], "optB88-vdW": [0.09, -4.11, -4.9, -5.7], "RPBE": [0.4, -3.81, -4.6, -5.39]}, "agreement": "The functionals agree on the sign at 300 °C, where they differ by up to 0.89 eV, or 18% of its mean size.", "by_other_methods": {"about": "Enthalpy at 298 K, partly from measurement. The gases and the solid's free atoms are in each method, in Gaussians, with rev-vdW-DF2's vibrations. The atoms condense by their elements' measured enthalpies of sublimation (CRC Handbook, 2000), and a compound forms from its elements in rev-vdW-DF2. It has no spin–orbit coupling, whose lowering of a heavy atom would put deposition further downhill. No rate or simulation uses it. Against the tabulated enthalpies of 12 reductions of gaseous halides and oxides by H₂, the mean absolute error was 0.46 eV (20% of the mean size) in ωB97M-V, 0.55 (23%) in ωB97M(2) and 0.35 (15%) in CCSD(T). So ωB97M-V missed our pass mark (0.5 eV and 15%). On the 26 reactions by which the slabs' methods were checked, the mean absolute error was 0.72 eV (21% of the mean size) in ωB97M-V, 0.85 (25%) in ωB97M(2) and 0.32 (9.4%) in CCSD(T). On the 3 that burn ligands, the mean absolute error was 1.68 eV (2.7% of the mean size) in ωB97M-V, 1.68 (2.7%) in ωB97M(2) and 0.32 (2.1%) in CCSD(T) (on the 1 that gave a value). No scored case had Rh or Ir.", "enthalpy_at_25_°C_eV": {"CCSD(T)": -1.4, "ωB97M-V": -1.7, "ωB97M(2)": -1.02}}}, "doses": [{"dose": "WOF4", "sum": "WOF4(g) + 4 Si* → WSi2(s) + 2 SiF2(g) + O*", "steps": [{"step": "WOF4(g) → WOF4*", "rev-vdW-DF2": [-0.56, 0.0, 3.7, 3.6, 3.6], "r²SCAN+rVV10": [-0.63, 0.0, 3.7, 3.6, 3.6], "optB88-vdW": [-0.69, 0.0, 3.7, 3.6, 3.6], "RPBE": [-0.02, 0.0, 0.0, 0.2, 0.4]}, {"step": "WOF4* → WOF3* + F*", "rev-vdW-DF2": [-2.41, 0.03, 12.1, 12.1, 12.1], "r²SCAN+rVV10": [-2.79, 0.0, 13.0, 13.1, 13.1], "optB88-vdW": [-2.33, 0.07, 11.7, 11.7, 11.8], "RPBE": [-1.87, 0.45, 7.6, 8.4, 9.0], "bonds_at_the_saddle": "W–F 2.22 Å", "log10_prefactor": 12.3}, {"step": "WOF3* → WOF2* + F*", "note": "Its lowest proposed path had no saddle. Any further barrier is the height of a pose on that path over the lowest one.", "rev-vdW-DF2": [-0.48, 0.0, 13.0, 13.1, 13.1], "r²SCAN+rVV10": [-0.62, 0.0, 13.0, 13.1, 13.1], "optB88-vdW": [-0.42, 0.0, 13.0, 13.1, 13.1], "RPBE": [-0.44, 0.0, 13.0, 13.1, 13.1], "log10_prefactor": 13.1}, {"step": "WOF2* → WOF* + F*", "note": "Its lowest proposed path had no saddle. Any further barrier is the height of a pose on that path over the lowest one.", "rev-vdW-DF2": [-1.59, 0.0, 13.0, 13.1, 13.1], "r²SCAN+rVV10": [-1.69, 0.0, 13.0, 13.1, 13.1], "optB88-vdW": [-1.56, 0.0, 13.0, 13.1, 13.1], "RPBE": [-1.82, 0.0, 13.0, 13.1, 13.1], "log10_prefactor": 13.1}, {"step": "WOF* → WO* + F*", "rev-vdW-DF2": [-0.36, 0.89, 3.3, 4.9, 6.1], "r²SCAN+rVV10": [-0.3, 0.94, 2.8, 4.5, 5.7], "optB88-vdW": [-0.35, 0.9, 3.2, 4.8, 6.0], "RPBE": [-0.55, 0.95, 2.7, 4.4, 5.7], "bonds_at_the_saddle": "W–F 2.12 Å", "log10_prefactor": 12.8}, {"step": "WO* → W(s) + O*, as at a kink, with no saddle by assumption", "reaction_energy_eV": {"rev-vdW-DF2": -0.54, "r²SCAN+rVV10": -0.7, "optB88-vdW": -0.56, "RPBE": -0.1}}, {"step": "Si* + F* → SiF*", "times": "2", "rev-vdW-DF2": [0.64, 1.33, -1.2, 1.3, 3.0], "r²SCAN+rVV10": [0.6, 1.56, -3.6, -0.7, 1.3], "optB88-vdW": [0.65, 1.32, -1.2, 1.3, 3.0], "RPBE": [0.67, 1.4, -2.0, 0.6, 2.4], "bonds_at_the_saddle": "F–Si 1.79 Å", "log10_prefactor": 12.9}, {"step": "SiF* + F* → SiF2*", "times": "2", "rev-vdW-DF2": [0.1, 0.81, 3.7, 5.2, 6.3], "r²SCAN+rVV10": [0.14, 0.86, 3.1, 4.7, 5.8], "optB88-vdW": [0.0, 0.8, 3.8, 5.3, 6.3], "RPBE": [0.16, 0.96, 2.0, 3.8, 5.1], "bonds_at_the_saddle": "Si–F 1.72 Å", "log10_prefactor": 12.3}, {"step": "SiF2* → SiF2(g)", "times": "2", "rev-vdW-DF2": [1.85, 1.85, -1.7, 1.5, 3.8], "r²SCAN+rVV10": [2.33, 2.33, -6.8, -2.7, 0.2], "optB88-vdW": [1.83, 1.83, -1.4, 1.8, 4.0], "RPBE": [1.39, 1.39, 3.2, 5.6, 7.2], "log10_prefactor": 17.8}, {"step": "1/2 W(s) + Si* → 1/2 WSi2(s)", "times": "2", "reaction_energy_eV": {"rev-vdW-DF2": -0.52, "r²SCAN+rVV10": -0.62, "optB88-vdW": -0.48, "RPBE": -0.51}}]}, {"dose": "Si3H8", "sum": "5/3 Si3H8(g) + O* → SiO(g) + 20/3 H2(g) + 4 Si*", "steps": [{"step": "Si3H8(g) → Si3H8*", "times": "5/3", "rev-vdW-DF2": [-0.54, 0.0, 4.9, 4.9, 4.8], "r²SCAN+rVV10": [-0.52, 0.0, 4.9, 4.9, 4.8], "optB88-vdW": [-0.64, 0.0, 4.9, 4.9, 4.8], "RPBE": [0.28, 0.28, -2.0, -1.3, -0.7]}, {"step": "Si3H8* → SiH3SiHSiH3* + H*", "times": "5/3", "rev-vdW-DF2": [-1.32, 0.31, 9.5, 9.9, 10.3], "r²SCAN+rVV10": [-1.5, 0.32, 9.4, 9.9, 10.2], "optB88-vdW": [-1.3, 0.39, 8.6, 9.2, 9.6], "RPBE": [-1.31, 0.42, 8.3, 8.9, 9.4], "bonds_at_the_saddle": "Si–H 1.63 Å", "log10_prefactor": 12.7}, {"step": "SiH3SiHSiH3* → SiH3SiH* + SiH3*", "times": "5/3", "note": "Its lowest proposed path had no saddle. Any further barrier is the height of a pose on that path over the lowest one.", "rev-vdW-DF2": [-0.53, 8.1, 8.8, 9.2], "r²SCAN+rVV10": [-0.66, 0.4, 7.9, 8.6, 9.1], "optB88-vdW": [-0.45, 0.53, 6.5, 7.4, 8.1], "RPBE": [-0.46, 0.58, 6.0, 7.0, 7.8], "log10_prefactor": 12.1}, {"step": "SiH3SiH* → SiH3* + SiH*", "times": "5/3", "rev-vdW-DF2": [-0.3, 0.63, 6.2, 7.4, 8.1], "r²SCAN+rVV10": [-0.36, 0.73, 5.1, 6.4, 7.3], "optB88-vdW": [-0.3, 0.69, 5.6, 6.8, 7.7], "RPBE": [-0.33, 0.64, 6.1, 7.2, 8.0], "bonds_at_the_saddle": "Si–Si 2.60 Å", "log10_prefactor": 12.9}, {"step": "SiH3* → SiH2* + H*", "times": "10/3", "note": "Its lowest proposed path had no saddle. Any further barrier is the height of a pose on that path over the lowest one.", "rev-vdW-DF2": [-0.42, 9.0, 9.4, 9.7], "r²SCAN+rVV10": [-0.56, 0.19, 9.8, 10.0, 10.2], "optB88-vdW": [-0.34, 7.6, 8.3, 8.7], "RPBE": [0.48, 6.6, 7.5, 8.0], "log10_prefactor": 11.7}, {"step": "SiH2* → SiH* + H*", "times": "10/3", "rev-vdW-DF2": [-0.21, 0.56, 7.1, 8.1, 8.8], "r²SCAN+rVV10": [-0.27, 0.63, 6.3, 7.4, 8.2], "optB88-vdW": [-0.2, 0.6, 6.6, 7.7, 8.4], "RPBE": [-0.22, 0.63, 6.4, 7.5, 8.2], "bonds_at_the_saddle": "Si–H 2.01 Å", "log10_prefactor": 13.0}, {"step": "SiH* → Si* + H*", "times": "5", "rev-vdW-DF2": [-0.42, 0.31, 10.1, 10.7, 11.0], "r²SCAN+rVV10": [0.47, 8.4, 9.3, 9.8], "optB88-vdW": [-0.35, 0.35, 9.7, 10.3, 10.7], "RPBE": [-0.48, 0.28, 10.4, 10.9, 11.2], "bonds_at_the_saddle": "Si–H 2.09 Å", "log10_prefactor": 13.4}, {"step": "Si* + O* → SiO*", "rev-vdW-DF2": [-0.03, 0.36, 9.0, 9.6, 10.1], "r²SCAN+rVV10": [0.07, 0.41, 8.4, 9.2, 9.7], "optB88-vdW": [-0.04, 8.8, 9.5, 10.0], "RPBE": [-0.12, 0.35, 9.1, 9.7, 10.2], "bonds_at_the_saddle": "O–Si 2.49 Å", "log10_prefactor": 12.8}, {"step": "SiO* → SiO(g)", "rev-vdW-DF2": [2.45, 2.45, -9.0, -4.6, -1.5], "r²SCAN+rVV10": [2.81, 2.81, -12.9, -7.8, -4.3], "optB88-vdW": [2.32, 2.32, -7.6, -3.5, -0.6], "RPBE": [1.97, 1.97, -3.9, -0.4, 2.0], "log10_prefactor": 16.9}, {"step": "2 H* → H2*", "times": "20/3", "rev-vdW-DF2": [1.08, 1.73, -4.5, -1.4, 0.8], "r²SCAN+rVV10": [1.31, 1.92, -6.5, -3.0, -0.6], "optB88-vdW": [1.08, 1.8, -5.2, -2.0, 0.3], "RPBE": [1.06, 1.8, -5.1, -1.9, 0.3], "bonds_at_the_saddle": "H–H 0.95 Å", "log10_prefactor": 13.8}, {"step": "H2* → H2(g)", "times": "20/3", "rev-vdW-DF2": [0.06, 0.06, 11.3, 11.2, 11.2], "r²SCAN+rVV10": [0.06, 0.06, 11.4, 11.3, 11.2], "optB88-vdW": [0.08, 0.08, 11.1, 11.1, 11.1], "RPBE": [-0.02, 0.0, 12.2, 12.0, 11.8], "log10_prefactor": 11.8}]}]}, "competing_reactions": {"fastest_steps_of_each_reactant_and_ligand": {"WOF4*": [{"step": "WOF4* → WOF3* + F*", "values": "as above"}, {"step": "WOF4* → WOF4(g)", "rev-vdW-DF2": [0.56, 0.56, 10.9, 11.7, 12.3], "r²SCAN+rVV10": [0.63, 0.63, 10.1, 11.1, 11.7], "optB88-vdW": [0.69, 0.69, 9.4, 10.5, 11.3], "RPBE": [0.02, 0.02, 13.0, 13.1, 13.1], "log10_prefactor": 16.6}, {"step": "WOF4* + Si* → WOF3* + SiF*", "rev-vdW-DF2": [-1.77, 0.39, 8.5, 9.2, 9.7], "r²SCAN+rVV10": [-2.19, 0.46, 7.7, 8.5, 9.1], "optB88-vdW": [-1.68, 0.36, 8.8, 9.5, 9.9], "RPBE": [-1.2, 0.57, 6.6, 7.6, 8.4], "bonds_at_the_saddle": "W–F 2.06 Å, F–Si 2.01 Å", "log10_prefactor": 12.6}], "Si3H8*": [{"step": "Si3H8* → Si3H8(g)", "rev-vdW-DF2": [0.54, 0.54, 11.2, 12.0, 12.6], "r²SCAN+rVV10": [0.52, 0.52, 11.4, 12.2, 12.7], "optB88-vdW": [0.64, 0.64, 10.2, 11.2, 11.8], "RPBE": [-0.28, 0.0, 13.0, 13.1, 13.1], "log10_prefactor": 16.8}, {"step": "Si3H8* → SiH3SiHSiH3* + H*", "values": "as above"}, {"step": "Si3H8* → SiH3SiH2SiH2* + H*", "rev-vdW-DF2": [-1.26, 9.6, 9.9, 10.2], "r²SCAN+rVV10": [-1.45, 0.27, 9.5, 9.8, 10.1], "optB88-vdW": [-1.23, 0.35, 8.6, 9.1, 9.5], "RPBE": [-1.23, 0.42, 7.9, 8.5, 8.9], "bonds_at_the_saddle": "Si–H 1.63 Å", "log10_prefactor": 12.2}]}, "the_precursor_alone": {"about": "One dose and purge of the precursor on the clean face at 400 °C, in rev-vdW-DF2's simulation.", "gases_given_off_less_taken_up_per_nm2": {"SiF2(g)": 8.9, "WOF4(g)": -7.3, "SiF4(g)": 1.1, "WO2F2(g)": 0.018}, "left_on_each_nm2": {"O*": 7.3, "F*": 7.0}, "one_of_its_routes": "WOF4(g) → W(s) + 4 F* + O*", "steps": [{"step": "WOF4(g) → WOF4*", "values": "as above"}, {"step": "WOF4* → WOF3* + F*", "values": "as above"}, {"step": "WOF3* → WOF2* + F*", "values": "as above"}, {"step": "WOF2* → WOF* + F*", "values": "as above"}, {"step": "WOF* → WO* + F*", "values": "as above"}, {"step": "WO* → W(s) + O*, as at a kink, with no saddle by assumption", "values": "as above"}]}, "by_thermodynamics": {"about": "Each reactant's most favourable overall reaction by itself or with the film, whatever its rate, among the calculated solids and this network's gases, by rev-vdW-DF2's free energy at 300 °C.", "WOF4": {"reaction": "3/4 WSi2(s) + WOF4(g) → 1/2 SiO2(s) + 7/4 W(s) + SiF4(g)", "electronic energy, and free energy at 200, 300 and 400 °C with each gas at 1 bar, in eV": {"rev-vdW-DF2": [-4.08, -3.86, -3.82, -3.79], "r²SCAN+rVV10": [-4.62, -4.4, -4.36, -4.33], "optB88-vdW": [-4.31, -4.08, -4.05, -4.01], "RPBE": [-3.41, -3.19, -3.15, -3.12]}, "agreement": "The functionals agree on the sign at 300 °C, where they differ by up to 1.21 eV, or 31% of its mean size."}, "Si3H8": {"reaction": "Si3H8(g) → 3 Si(s) + 4 H2(g)", "electronic energy, and free energy at 200, 300 and 400 °C with each gas at 1 bar, in eV": {"rev-vdW-DF2": [-0.87, -2.29, -2.55, -2.82], "r²SCAN+rVV10": [-0.72, -2.15, -2.41, -2.68], "optB88-vdW": [-0.78, -2.2, -2.47, -2.74], "RPBE": [-0.21, -1.63, -1.89, -2.16]}, "agreement": "The functionals agree on the sign at 300 °C, where they differ by up to 0.66 eV, or 28% of its mean size."}}, "decomposition_in_the_gas": {"method": "Single points in Gaussian bases in our DFT code, on PBE0-D3(BJ) structures, for the single steps that a search with the learned potential OrbMol-v2 found likeliest. Saddles have transition-state theory's rates, and bonds that break without one a ceiling, from rejoining at every collision. The rates are for 10 Pa of the vapour in 100 Pa of N2, and are forward ones alone, so less is lost where the products rejoin. Surfaces, chains and routes of several steps aren't counted, and can be far faster. Against 5 measured rates of silanes' and aluminium alkyls' eliminations at high pressure, the rates were off by a mean factor of 18.1 in ωB97M-V, 19.8 in PBE0-D3(BJ) and 86.0 in r²SCAN-D4. As free-energy barriers, in ωB97M-V, 8 differences between them of over 0.2 eV (0.68 on average) were 29% off, and 100% had the right sign. So ωB97M-V missed our pass mark (tenfold, with differences under 50% off and 85% right in sign). No transition metal's rate was checked, nor the slowing at low pressure. These rates aren't in the simulation.", "WOF4": {"fastest_at_400_°C": "WOF4 → WOF3 + F", "log10 of a ceiling on the calculated channels' forward rate per second at 200, 300 and 400 °C": {"ωB97M-V": [-39.7, -29.6, -22.5], "PBE0-D3(BJ)": [-39.5, -29.4, -22.4], "r²SCAN-D4": [-42.5, -31.9, -24.5], "ωB97M(2)": [-40.7, -30.4, -23.2], "CCSD(T)": [-40.8, -30.5, -23.3]}}, "Si3H8": {"fastest_at_400_°C": "Si3H8 → SiH3SiH + SiH4", "log10 of a ceiling on the calculated channels' forward rate per second at 200, 300 and 400 °C": {"ωB97M-V": [-6.4, -2.3, 0.6], "PBE0-D3(BJ)": [-8.8, -4.2, -1.2], "r²SCAN-D4": [-8.9, -4.2, -1.1], "ωB97M(2)": [-6.9, -2.7, 0.2], "CCSD(T)": [-7.0, -2.7, 0.2]}}}}, "simulated_growth": {"about": "Simulated every 25 °C. Growth is the metal's atoms a nm² in the last cycle, and counts from 0.15. It's unlimited, as in chemical vapour deposition, if it's over 30 or if a dose of the precursor by itself still deposits over a quarter as much after 200 to 1,900 s of it, on the shared steps, which lack any traps or routes that this cycle's add. That deposit may then still be changing, by tenfold or more. What one reactant deposits otherwise is named at about that share, and etching is a net loss of the metal. Such rates assume an endless supply of gas. Self-limited growth needn't be saturated, since the cycle may clear the residues that stop a reactant by itself. A window is where growth is self-limited, the metal's share of the deposit is within 9 at.% of the film's, the precursor doesn't go on depositing with its residues, and no foreign solid is named. One is named only if it's favoured at the end of every dose (in unlimited growth, of the precursor's), among the elements and the incomplete set of compounds, nearly all binary, that were calculated. The face also has to hold over one atom a nm² of each of its foreign elements, even if only in whole ligands, so a solid may be favoured within a window too. Of several, the one that gains most for each of its atoms is named, though another may be more stable. Where the cycles swing, and no solid passes that test in all of them, one that passes it in over half of them is named. All four functionals put every checked deposition from a halide, a carbonyl or RuO4 too far uphill, by about half of its enthalpy's mean size, so a lack of growth, or etching, may be false even where they agree.", "doubt": "SiO leaves as fast as its vapour pressure in the model allows at 550 to 600 °C in rev-vdW-DF2; 550 to 650 °C in optB88-vdW. That rate is an upper bound, and the pressure can be several powers of ten off, so any etching, onset or end of growth there is unsure. Near or below the simulated amounts of F* and O*, DFT's layers rebuild the face or react, so their saturation is unsure, and a real face may go on reacting.", "rev-vdW-DF2": {"outcomes": {"50 to 550 °C": "no growth of WSi2, with solid SiO2 favoured", "575 to 600 °C": "self-limited growth, with solid SiO2 favoured", "625 to 650 °C": "self-limited growth; a dose converts or removes nearly all of the main solid within reach, so the amounts may depend on that assumed depth"}, "°C": [100, 150, 200, 250, 300, 350, 400], "W in a cycle": [0, 0.017, 0.085, 0, 0, 0, 0], "Si in a cycle": [0, -0.024, 0.17, 0, 0, 0, 0], "W from the precursor alone": [0, 0, 0.027, 0.0083, 0, 0, 0], "still_changing_in_the_last_cycle": "200 to 225 °C", "earlier_cycles_that_did_grow_where_the_last_doesn't,_if_ten_or_more": {"200 °C": 13, "225 °C": 31, "250 °C": 12, "275 °C": 10, "300 °C": 10}, "at_400_°C_where_the_cycles_give_no_growth": {"left_on_each_nm2": {"O*": 16, "SiO*": 4.3, "Si*": 3.6}, "most_limiting_step": "The face is still slowly filling with O, of which the doses remove less than they bring."}}, "r²SCAN+rVV10": {"outcomes": {"50 to 650 °C": "no growth of WSi2, with solid SiO2 favoured"}, "°C": [100, 150, 200, 250, 300, 350, 400], "W in a cycle": [0, 0, 0.033, 0.012, 0, 0, 0], "Si in a cycle": [0, 0, -0.041, 0.023, 0, 0, 0], "W from the precursor alone": [0, 0, 0.01, 0.027, 0, 0, 0], "still_changing_in_the_last_cycle": "250 to 300 °C", "earlier_cycles_that_did_grow_where_the_last_doesn't,_if_ten_or_more": {"50 °C": 10, "225 °C": 24, "250 °C": 23, "275 °C": 18, "300 °C": 12, "325 °C": 21, "350 °C": 11}, "where_the_layer_swings_from_cycle_to_cycle_so_that_the_last_ones'_mean_is_given": "650 °C", "at_400_°C_where_the_cycles_give_no_growth": {"left_on_each_nm2": {"O*": 16, "SiO*": 5.5, "Si*": 0.8}}}, "optB88-vdW": {"outcomes": {"50 to 550 °C": "no growth of WSi2, with solid SiO2 favoured", "575 to 625 °C": "self-limited growth, with solid SiO2 favoured", "650 °C": "self-limited growth; a dose converts or removes nearly all of the main solid within reach, so the amounts may depend on that assumed depth"}, "°C": [100, 150, 200, 250, 300, 350, 400], "W in a cycle": [0, 0.018, 0.013, 0, 0, 0, 0], "Si in a cycle": [0, -0.026, 0, 0, 0, 0, 0], "W from the precursor alone": [0, 0, 0, 0.0093, 0, 0, 0], "still_changing_in_the_last_cycle": "50 and 175 °C", "earlier_cycles_that_did_grow_where_the_last_doesn't,_if_ten_or_more": {"200 °C": 11, "225 °C": 30}, "where_the_layer_swings_from_cycle_to_cycle_so_that_the_last_ones'_mean_is_given": "525 to 575 and 650 °C", "at_400_°C_where_the_cycles_give_no_growth": {"left_on_each_nm2": {"O*": 15, "Si*": 5.2, "SiO*": 3.7, "H*": 0.063}, "most_limiting_step": "The face is still slowly filling with O, of which the doses remove less than they bring."}}, "RPBE": {"outcomes": {"50 to 650 °C": "no growth of WSi2"}, "°C": [100, 150, 200, 250, 300, 350, 400], "W in a cycle": [0, 0, 0, 0, 0, 0, 0], "Si in a cycle": [0, 0, 0, 0, 0, 0, 0.0081], "W from the precursor alone": [0, 0, 0, 0, 0, 0, 0], "at_400_°C_where_the_cycles_give_no_growth": {"left_on_each_nm2": {"F*": 0.78, "Si*": 0.23, "H*": 0.096}}}, "rev-vdW-DF2, if every adsorbate crowds every other": {"50 to 400 °C": "no growth of WSi2, with solid SiO2 favoured", "425 to 625 °C": "no growth of WSi2", "650 °C": "etching"}, "rev-vdW-DF2, if a metal atom can join or leave the film with one halogen, as at a kink": {"50 to 550 °C": "no growth of WSi2, with solid SiO2 favoured", "575 to 600 °C": "self-limited growth, with solid SiO2 favoured", "625 to 650 °C": "self-limited growth; a dose converts or removes nearly all of the main solid within reach, so the amounts may depend on that assumed depth"}}, "one_simulated_cycle": {"about": "Cycle 23 of rev-vdW-DF2's simulation at 575 °C, on each nm². Only the largest amounts are given.", "doses": [{"dose": "WOF4", "gases_given_off_less_taken_up": {"SiF2(g)": 1.2, "WOF4(g)": -1.1, "WOF3(g)": 0.58, "SiO(g)": 0.15}, "left_after_its_purge": {"O*": 14, "SiO*": 5.0, "Si*": 0.34}, "change_in_solids": {"WSi2(s)": 0.47}}, {"dose": "Si3H8", "gases_given_off_less_taken_up": {"H2(g)": 3.6, "Si3H8(g)": -0.89, "SiO(g)": 0.32}, "left_after_its_purge": {"O*": 14, "SiO*": 4.5, "Si*": 3.1}, "change_in_solids": {}}]}, "simulated_window_up_to_400_°C": {"rev-vdW-DF2": "none", "r²SCAN+rVV10": "none", "optB88-vdW": "none", "RPBE": "none", "agreement": "No functional has one.", "rev-vdW-DF2, if every adsorbate crowds every other": "none", "rev-vdW-DF2, if a metal atom can join or leave the film with one halogen, as at a kink": "none"}}